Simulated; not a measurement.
{"formula": "Y2ZrIr4Ga3", "space_group": "P-4m2", "property": "electric field gradients and quadrupole couplings", "method": {"name": "r²SCAN", "program": "dft", "known_error": "These runs use's own PAW data, which differ from the ground state's."}, "notes": ["The gradients are for atoms at rest. Vzz is the tensor's principal value of largest size. A coupling is the size of eQVzz/h, for the isotope's tabulated quadrupole moment Q (Stone, IAEA, INDC(NDS)-0833, 2021). A site's number counts its element's sites in the structure's order.", "Spin–orbit coupling is left out, which can move the gradients at and beside Ir. In our tests it moved some heavy elements' by next to nothing, and Bi's in Bi₂Se₃ by over half."], "caution": "Some of these results are doubtful; see the notes after them.", "structure": {"cell": {"a": 4.154, "c": 10.898}, "sites": [["Y", "2g", 0, 0.5, 0.2806], ["Zr", "1a", 0, 0, 0], ["Ir", "1c", 0.5, 0.5, 0.5], ["Ir", "1d", 0, 0, 0.5], ["Ir", "2g", 0, 0.5, 0.8509], ["Ga", "1b", 0.5, 0.5, 0], ["Ga", "2g", 0, 0.5, 0.6232]], "relaxed_in": "r²SCAN", "starting_structure": "a calculated one from the Alexandria database"}, "values": {"sites": {"Y": {"Vzz_1e21_V_per_m2": 0.9, "asymmetry": 0.28}, "Zr": {"Vzz_1e21_V_per_m2": 2.82, "asymmetry": 0.0, "isotope": "91Zr", "quadrupole_coupling_size_MHz": 12.0, "highest_NQR_line_MHz": 3.6}, "Ir1": {"Vzz_1e21_V_per_m2": 30.8, "asymmetry": 0.0, "Vzz_axis": "along c", "isotope": "191Ir", "quadrupole_coupling_size_MHz": 607, "highest_NQR_line_MHz": 303}, "Ir2": {"Vzz_1e21_V_per_m2": 27.2, "asymmetry": 0.0, "Vzz_axis": "along c", "isotope": "191Ir", "quadrupole_coupling_size_MHz": 536, "highest_NQR_line_MHz": 268}, "Ir3": {"Vzz_1e21_V_per_m2": -34.2, "asymmetry": 0.69, "Vzz_axis": "along c (towards a neighbouring Ga)", "isotope": "191Ir", "quadrupole_coupling_size_MHz": 675, "highest_NQR_line_MHz": 363}, "Ga1": {"Vzz_1e21_V_per_m2": 1.81, "asymmetry": 0.0, "isotope": "69Ga", "quadrupole_coupling_size_MHz": 7.5, "highest_NQR_line_MHz": 3.75}, "Ga2": {"Vzz_1e21_V_per_m2": -3.62, "asymmetry": 0.04, "isotope": "69Ga", "quadrupole_coupling_size_MHz": 15.0, "highest_NQR_line_MHz": 7.48}}}, "ground_state": {"method": "r²SCAN", "program": "dft", "energy_above_hull_meV_per_atom": 65, "magnetic_order": "none"}, "notes_on_the_results": {"notes": ["By Löwdin's projections in the DFT code, Ir1's d orbitals hold 8.11 electrons, and dxy + dx²−y² − (dxz + dyz)/2 − dz² is −0.12, with z along the axis of Vzz; Ir2's d orbitals hold 8.10 electrons, and dxy + dx²−y² − (dxz + dyz)/2 − dz² is −0.13, with z along the axis of Vzz; Ir3's d orbitals hold 8.13 electrons, and dxy + dx²−y² − (dxz + dyz)/2 − dz² is +0.11, with z along the axis of Vzz. These counts move charge from anions to cations, so they compare only between sites with like neighbours, and to about 0.03 electron. A positive imbalance makes Vzz more positive, but uneven p orbitals, which aren't counted, often outweigh it.", "The gradient at Ir1, Ir2 and Ir3 is less sure than the known error says.", "At Y, Zr, Ga1 and Ga2, a coarser mesh of k-points may change the gradient by up to a quarter, or by 0.04 × 10²¹ V/m² where it is small."]}, "run_times": {"this_property": ["r²SCAN single point with electric field gradients (10 atoms, 2,000 k-points): 98 s on 4 vCPUs (Intel Xeon).", "r²SCAN single point with electric field gradients on a coarser k-mesh as a check (10 atoms, 968 k-points): 78 s on 4 vCPUs (Intel Xeon).", "r²SCAN single point (10 atoms, 432 k-points): 74 s on 4 vCPUs (Intel Xeon).", "Together these used 17 vCPU-minutes."]}}